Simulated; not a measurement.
{"formula": "C7H7N5", "space_group": "P2_1/c", "property": "spin–orbit splittings at the band edges", "method": {"name": "r²SCAN with spin–orbit coupling", "program": "dft", "known_error": "In our tests on 11 semiconductors with no atom heavier than tellurium, r²SCAN's split-off energies were typically 5% under the measured ones (in Carrier and Wei, arXiv:cond-mat/0403409), while its gaps are usually too narrow, and its spin splittings have had only one test against measurement (Sakano et al., arXiv:1205.3005)."}, "notes": ["The bands, and so the gap, were made self-consistent with spin–orbit coupling, with no atom moved.", "The crystal has an inversion, which with time reversal keeps every level twofold, so no band's spins are split.", "Coordinates of k are in the reciprocal axes of the conventional cell.", "The remaining notes are on the crystal's structure and ground state.", "In a crystal of molecules, the gap in r²SCAN+rVV10 was typically 35 to 45% narrower than by G₀W₀ in our tests."], "values": {"r²SCAN_gap_without_the_coupling_eV": 2.67, "r²SCAN_gap_with_the_coupling_eV": 2.66, "valence_top_at": "near k = (0.5, 0.33, 0)", "conduction_bottom_at": "Γ", "valence_spin_splitting_meV": 0, "valence_spin_splitting_coefficient_α_eV_Å": 0, "conduction_spin_splitting_meV": 0, "conduction_spin_splitting_coefficient_α_eV_Å": 0}, "structure": {"cell": {"a": 7.129, "b": 7.827, "c": 14.669, "beta": 117.27}, "sites": [["C", "4e", 0.0417, 0.1139, 0.135], ["C", "4e", 0.1067, 0.6459, 0.9132], ["C", "4e", 0.2236, 0.5036, 0.9789], ["C", "4e", 0.3091, 0.5155, 0.0854], ["C", "4e", 0.354, 0.2313, 0.9909], ["C", "4e", 0.421, 0.1218, 0.645], ["C", "4e", 0.4461, 0.233, 0.0972], ["H", "4e", 0.0919, 0.6054, 0.5749], ["H", "4e", 0.1269, 0.1658, 0.2944], ["H", "4e", 0.1324, 0.611, 0.7016], ["H", "4e", 0.2869, 0.6315, 0.1195], ["H", "4e", 0.3667, 0.1196, 0.95], ["H", "4e", 0.489, 0.1148, 0.7278], ["H", "4e", 0.467, 0.6229, 0.3591], ["N", "4e", 0.036, 0.643, 0.8125], ["N", "4e", 0.0603, 0.2027, 0.2176], ["N", "4e", 0.0637, 0.7069, 0.4496], ["N", "4e", 0.1281, 0.542, 0.642], ["N", "4e", 0.2451, 0.1378, 0.4325]], "relaxed_in": "r²SCAN+rVV10", "starting_structure": "a measured one from the Crystallography Open Database"}, "ground_state": {"method": "r²SCAN+rVV10", "program": "dft", "energy_above_hull_meV_per_atom": 174, "magnetic_order": "none"}, "notes_on_the_results": {"notes": ["Without the coupling, neither edge is a threefold level that lies clear of the other bands, so no split-off energy is given.", "The remaining notes are on the crystal's structure and ground state.", "Its volume ends 6% smaller than in the measured structure from which it began. The calculation leaves out thermal and zero-point expansion."]}, "run_times": {"this_property": ["r²SCAN single point, 2 runs (76 atoms): 8 s (18 k-points) and 26 s (75 k-points) on 16 vCPUs.", "r²SCAN single point with band energies, 3 runs (76 atoms, 18 k-points): from 11 s (bands at 20 k-points) to 42 s (bands at 15 k-points) on 16 vCPUs, summing to 69 s.", "r²SCAN+SOC single point with band energies (76 atoms, 18 k-points, with a search for the band edges over many further k-points): 63 s on 16 vCPUs (Intel Xeon).", "Together these used 44 vCPU-minutes."]}}